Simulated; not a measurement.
{"material": "amorphous SiO₂/largely crystalline HfO₂ with an oxide layer of 75% Sm and 25% P", "family": "dipole layers between amorphous silica and largely crystalline hafnia", "design": {"dopant": "Sm", "codopant": "P", "share": 25}, "added_cations_1e14_per_cm2": {"P": 1.81, "Sm": 5.44}, "method": "Learned potentials made this structure. NEP89 quenched the two films, and PET-MAD relaxed them, and then, with every mass set to 25 u, melted the middle of the stack at 5000 K, held it at 3200 K for 4.5 ps, cooled it to 1400 K in 9 ps and then to 100 K, and relaxed it. r²SCAN in our DFT code at 500 eV (PAW, Γ point, dipole correction) then relaxed it for up to 12 steps, towards 0.12 eV/Å. Atoms tagged 0 stayed where the potentials put them, and those tagged 2 moved as one body. The undoped stacks' and crystalline oxides' values were calculated beforehand in our DFT code, with the same PAW files. A threshold shift is the vacuum step of a blank, which is the same stack with a layer of HfO₂, less this stack's. The learned potential is poor for open 4f shells, so it melted Y in place of Sm, and only the DFT relaxation tells the two apart. There Sm is trivalent, with its 4f electrons held in the core, so their levels are left out of the gap. In trials with P alone, no chain of bonds joined the silica to the hafnia in 3 of 16 cells. The shift of such a cell is that of two separate faces with the oxide between them, and not of a bonded gate stack.", "check_against_measurements": "This method missed its check: for six elements, differences between mean shifts were 0.32 V off, where 0.25 was allowed and predicting no change gives 0.44. That supports a large change's direction, and not its size. The other quantities are unchecked. No measured shift was compared for P. No measured shift was compared for Sm.", "limits": "There is no silicon channel, gate metal or fixed charge, and the layer was put at the interface by hand. The potentials have no explicit long-range electrostatics. PET-MAD's energies favour large dipoles more than r²SCAN's do, so it probably exaggerates differences between layers. The slab's free faces can set its gap. The melt's height is fixed by an assumed volume for each oxide, which the added thickness mostly repeats.", "note": "This is one small glass. Its step scatters from glass to glass by 0.6 to 1.2 V, depending on the layer, so only the mean of many is a prediction. A state's shares are as our DFT code divides it among the atoms, and another division would give other shares.", "caution": "Some of these results are doubtful; see the notes after them.", "zero_of_the_shifts": "The blank only adds HfO₂ to HfO₂, which should shift nothing, yet its vacuum step lies 0.26 ± 0.05 V from that of the stack with no layer, for an unknown cause. So the zero of these shifts is unsure by about that much, and those from the blank were mostly more negative than the measured ones.", "threshold_shift_of_all_cells_V": {"mean": -0.531, "standard_error": 0.08, "cells": 126, "mean_from_the_stack_with_no_layer": -0.278}, "r2SCAN": {"vacuum_step_hafnia_less_silica_eV": 0.48, "slab_gap_eV": 3.656, "highest_filled_state_shares": {"Si": 0.0, "O": 0.95, "Hf": 0.04, "Sm": 0.01, "P": 0.0}, "lowest_empty_state_shares": {"Si": 0.29, "O": 0.69, "Hf": 0.0, "Sm": 0.01, "P": 0.0}, "threshold_shift_V": -2.081, "largest_force_left_eV_per_angstrom": 0.115, "dopants": {"P": {"effective_coordination_number": 3.99, "oxygen_bond_angstrom": 1.546, "share_of_its_oxygens_on_Si": 0.0, "share_of_its_oxygens_on_Hf": 0.62}, "Sm": {"effective_coordination_number": 5.25, "oxygen_bond_angstrom": 2.31, "share_of_its_oxygens_on_Si": 0.21, "share_of_its_oxygens_on_Hf": 0.62}}, "Si_O_Si_bridges": 45, "oxygens_on_one_Si": 5, "O_O_bonds": 0}, "structure_from_the_learned_potentials": {"cell_angstrom": [10.5, 10.5, 30.0], "elements": "Si Si Si Si O Si O O O O O O O O Si O Si O O O O Si Si O Si O Si Si O Si O Si O O Si O O Si Si O Si O O O Si O Si O O O O O O O O Si O O O Si O O O O O O Si O O O Si O O O O Hf Hf Hf O O Hf O Hf O Hf O O Hf O O Hf Hf O O Hf Hf O O Hf Hf O O O O Hf O O Hf O Hf O O Hf O O O O O O O Hf O O O O Hf Hf O O O O O Hf Hf O O O O O O O O Hf Hf Sm O Sm O Sm Sm Sm Sm P O O O P O O O O O O O O O", "tags": "1011010101001010100110011001000000101001000111001101111100101101010111101222222221111221111221211111112211122121212122121112112122111222121222221111111111111111111111", "positions_angstrom": [[5.17, 9.929, 11.955], [0.029, 0.477, 6.411], [3.958, 2.013, 11.801], [1.434, 1.195, 10.096], [0.359, 4.674, 5.772], [9.29, 2.558, 11.178], [9.82, 3.483, 7.794], [8.495, 1.376, 11.913], [0.684, 6.24, 7.981], [6.775, 9.839, 11.913], [0.181, 1.954, 5.759], [3.672, 9.9, 8.063], [0.043, 7.651, 10.102], [10.15, 7.222, 5.782], [4.502, 3.929, 9.703], [7.643, 7.976, 5.86], [10.326, 6.182, 9.35], [6.54, 6.491, 7.659], [8.519, 3.264, 5.491], [4.517, 10.09, 10.481], [1.382, 9.006, 12.159], [5.299, 6.483, 8.67], [2.772, 0.63, 7.461], [3.729, 3.311, 12.766], [8.311, 10.288, 11.695], [7.267, 3.893, 7.713], [9.726, 9.904, 8.932], [3.102, 4.711, 12.141], [4.418, 3.445, 8.162], [9.18, 8.419, 6.287], [9.658, 9.838, 5.611], [4.358, 3.107, 6.592], [4.987, 6.878, 5.58], [2.139, 1.494, 8.69], [0.113, 5.008, 12.059], [1.559, 10.446, 6.619], [6.48, 6.478, 12.925], [0.732, 6.16, 6.351], [6.57, 6.749, 6.07], [5.17, 7.947, 9.319], [3.713, 6.039, 6.242], [9.44, 8.628, 7.906], [3.912, 6.239, 7.846], [4.88, 2.581, 10.563], [3.98, 9.032, 9.401], [4.666, 8.566, 12.631], [8.556, 4.02, 8.668], [9.779, 0.637, 7.855], [4.687, 0.83, 12.638], [9.782, 6.199, 12.662], [2.232, 6.563, 5.85], [0.084, 1.954, 10.386], [5.486, 5.243, 9.71], [9.163, 9.435, 12.734], [8.345, 3.19, 10.025], [1.254, 8.596, 10.667], [7.074, 5.351, 5.42], [8.817, 5.601, 8.991], [9.806, 3.609, 12.252], [9.993, 3.36, 6.182], [0.389, 5.14, 10.439], [2.499, 1.402, 11.278], [3.708, 4.437, 5.894], [0.758, 10.065, 9.782], [3.584, 1.677, 6.503], [1.601, 4.849, 12.674], [7.146, 3.866, 6.088], [3.176, 4.47, 10.508], [2.631, 8.268, 9.884], [8.655, 9.997, 10.101], [4.996, 7.083, 13.225], [5.812, 2.971, 5.858], [9.908, 0.763, 18.592], [0.69, 6.637, 24.527], [7.693, 6.636, 24.52], [4.192, 0.018, 23.05], [5.942, 2.682, 24.15], [7.692, 0.02, 23.051], [5.942, 4.153, 22.757], [9.444, 6.681, 22.564], [9.441, 2.682, 24.157], [9.637, 8.601, 19.695], [9.255, 7.169, 16.73], [7.636, 2.785, 20.595], [0.698, 9.732, 19.168], [5.943, 6.68, 22.564], [9.443, 4.153, 22.766], [5.861, 1.666, 20.32], [4.022, 2.736, 20.142], [4.268, 5.428, 20.982], [0.111, 1.878, 16.898], [7.693, 5.267, 23.047], [7.688, 3.83, 24.577], [7.696, 5.437, 20.796], [0.692, 5.269, 23.053], [7.536, 4.157, 19.014], [0.805, 2.965, 20.457], [7.702, 6.503, 15.606], [0.624, 4.413, 18.973], [2.426, 1.658, 20.502], [9.386, 3.258, 18.842], [5.955, 0.18, 18.997], [2.439, 1.433, 22.567], [2.441, 9.406, 22.766], [9.435, 1.772, 20.381], [0.623, 0.352, 20.947], [5.903, 5.551, 18.745], [0.69, 0.02, 23.053], [5.944, 1.43, 22.567], [5.842, 6.753, 20.408], [2.438, 6.684, 22.569], [9.965, 3.706, 16.013], [4.192, 5.268, 23.048], [1.938, 8.331, 19.796], [4.194, 6.634, 24.523], [1.018, 9.109, 17.245], [9.441, 9.404, 22.761], [4.193, 3.827, 24.575], [4.147, 0.325, 20.97], [5.943, 9.402, 22.76], [7.533, 9.357, 19.211], [7.901, 0.273, 20.767], [8.567, 1.785, 16.353], [0.691, 1.387, 24.528], [4.229, 7.9, 20.681], [9.261, 6.821, 20.462], [2.442, 2.682, 24.153], [4.817, 4.882, 16.391], [7.69, 9.078, 24.578], [0.689, 9.08, 24.578], [0.6, 5.757, 20.807], [6.042, 2.89, 18.674], [2.613, 6.619, 20.507], [2.441, 7.932, 24.154], [4.193, 9.077, 24.577], [0.692, 3.83, 24.58], [1.546, 3.096, 17.78], [7.692, 1.387, 24.527], [4.983, 7.092, 14.822], [4.191, 1.385, 24.522], [2.442, 4.154, 22.764], [9.441, 1.433, 22.57], [5.942, 7.93, 24.15], [9.441, 7.931, 24.15], [4.025, 9.444, 19.209], [7.489, 7.954, 20.664], [0.63, 9.562, 14.213], [3.944, 5.995, 12.599], [5.271, 6.966, 16.938], [4.15, 4.014, 18.273], [6.314, 4.941, 14.859], [8.392, 7.459, 13.54], [1.853, 7.927, 16.65], [2.476, 5.339, 18.963], [7.85, 3.44, 14.515], [2.104, 8.244, 15.186], [8.484, 3.246, 15.894], [9.376, 5.874, 18.622], [5.855, 8.152, 18.719], [0.736, 0.848, 15.421], [3.243, 7.861, 17.382], [8.25, 8.618, 17.495], [9.755, 8.137, 15.091], [7.608, 4.119, 16.845], [0.933, 6.706, 16.895], [2.379, 0.472, 18.902]]}, "structure_after_r2SCAN": {"cell_angstrom": [10.5, 10.5, 30.0], "elements": "Si Si Si Si O Si O O O O O O O O Si O Si O O O O Si Si O Si O Si Si O Si O Si O O Si O O Si Si O Si O O O Si O Si O O O O O O O O Si O O O Si O O O O O O Si O O O Si O O O O Hf Hf Hf O O Hf O Hf O Hf O O Hf O O Hf Hf O O Hf Hf O O Hf Hf O O O O Hf O O Hf O Hf O O Hf O O O O O O O Hf O O O O Hf Hf O O O O O Hf Hf O O O O O O O O Hf Hf Sm O Sm O Sm Sm Sm Sm P O O O P O O O O O O O O O", "tags": "1011010101001010100110011001000000101001000111001101111100101101010111101222222221111221111221211111112211122121212122121112112122111222121222221111111111111111111111", "positions_angstrom": [[5.13, 9.916, 11.92], [0.029, 0.477, 6.411], [3.985, 2.013, 11.781], [1.43, 1.201, 10.104], [0.359, 4.674, 5.772], [9.22, 2.493, 11.165], [9.82, 3.483, 7.794], [8.452, 1.285, 11.872], [0.684, 6.24, 7.981], [6.726, 9.764, 11.866], [0.181, 1.954, 5.759], [3.672, 9.9, 8.063], [0.057, 7.629, 10.082], [10.15, 7.222, 5.782], [4.501, 3.925, 9.699], [7.643, 7.976, 5.86], [10.335, 6.161, 9.357], [6.54, 6.491, 7.659], [8.519, 3.264, 5.491], [4.5, 10.133, 10.44], [1.382, 8.999, 12.142], [5.299, 6.483, 8.67], [2.772, 0.63, 7.461], [3.811, 3.346, 12.744], [8.279, 10.191, 11.686], [7.267, 3.893, 7.713], [9.726, 9.904, 8.932], [2.99, 4.66, 12.105], [4.418, 3.445, 8.162], [9.18, 8.419, 6.287], [9.658, 9.838, 5.611], [4.358, 3.107, 6.592], [4.987, 6.878, 5.58], [2.139, 1.494, 8.69], [0.038, 4.927, 12.028], [1.559, 10.446, 6.619], [6.17, 6.286, 12.583], [0.732, 6.16, 6.351], [6.57, 6.749, 6.07], [5.168, 7.953, 9.307], [3.713, 6.039, 6.242], [9.44, 8.628, 7.906], [3.912, 6.239, 7.846], [4.916, 2.589, 10.555], [3.974, 9.033, 9.399], [4.544, 8.548, 12.497], [8.556, 4.02, 8.668], [9.779, 0.637, 7.855], [4.703, 0.832, 12.621], [9.805, 6.203, 12.575], [2.232, 6.563, 5.85], [0.077, 1.94, 10.432], [5.472, 5.242, 9.706], [9.09, 9.283, 12.692], [8.319, 3.124, 9.975], [1.254, 8.581, 10.663], [7.074, 5.351, 5.42], [8.817, 5.601, 8.991], [9.608, 3.608, 12.228], [9.993, 3.36, 6.182], [0.375, 5.074, 10.41], [2.518, 1.444, 11.261], [3.708, 4.437, 5.894], [0.756, 10.066, 9.774], [3.584, 1.677, 6.503], [1.492, 4.552, 12.629], [7.146, 3.866, 6.088], [3.143, 4.418, 10.478], [2.628, 8.264, 9.862], [8.638, 9.946, 10.08], [4.819, 7.043, 13.081], [5.812, 2.971, 5.858], [9.428, 0.174, 18.385], [0.279, 6.097, 24.342], [7.283, 6.097, 24.335], [3.782, -0.522, 22.864], [5.532, 2.143, 23.965], [7.282, -0.52, 22.866], [5.532, 3.613, 22.572], [9.034, 6.142, 22.379], [9.031, 2.142, 23.972], [9.208, 8.001, 19.269], [8.906, 6.493, 16.555], [7.214, 2.222, 20.395], [0.298, 9.207, 18.92], [5.533, 6.141, 22.379], [9.033, 3.613, 22.581], [5.407, 1.16, 20.112], [3.582, 2.226, 19.901], [3.87, 4.905, 20.783], [-0.335, 1.468, 16.824], [7.282, 4.728, 22.862], [7.278, 3.29, 24.392], [7.319, 4.904, 20.607], [0.282, 4.73, 22.868], [7.133, 3.599, 18.827], [0.37, 2.418, 20.318], [7.513, 5.854, 15.245], [0.2, 3.905, 18.886], [2.011, 1.15, 20.33], [8.996, 2.675, 18.638], [5.61, -0.314, 18.8], [2.029, 0.894, 22.382], [2.031, 8.866, 22.581], [9.008, 1.192, 20.211], [0.198, -0.231, 20.73], [5.582, 5.045, 18.568], [0.28, -0.52, 22.868], [5.534, 0.89, 22.382], [5.427, 6.234, 20.267], [2.028, 6.144, 22.384], [9.494, 3.228, 15.793], [3.782, 4.729, 22.863], [1.477, 7.8, 19.618], [3.784, 6.095, 24.338], [0.93, 8.598, 17.003], [9.031, 8.865, 22.576], [3.783, 3.288, 24.39], [3.727, -0.167, 20.769], [5.533, 8.862, 22.575], [7.147, 8.796, 19.044], [7.544, -0.315, 20.593], [8.136, 1.277, 16.177], [0.281, 0.848, 24.343], [3.792, 7.382, 20.54], [8.846, 6.294, 20.28], [2.032, 2.142, 23.968], [4.518, 4.527, 16.029], [7.28, 8.539, 24.392], [0.279, 8.54, 24.393], [0.177, 5.232, 20.651], [5.61, 2.385, 18.47], [2.205, 6.106, 20.343], [2.031, 7.392, 23.969], [3.782, 8.537, 24.392], [0.282, 3.29, 24.395], [1.124, 2.668, 17.604], [7.282, 0.847, 24.342], [4.972, 7.125, 14.65], [3.781, 0.846, 24.337], [2.032, 3.615, 22.579], [9.031, 0.893, 22.385], [5.532, 7.391, 23.965], [9.031, 7.391, 23.965], [3.581, 8.921, 18.966], [7.13, 7.435, 20.53], [0.479, 9.14, 14.306], [3.613, 6.05, 12.568], [5.388, 6.566, 16.759], [3.701, 3.568, 17.947], [5.864, 4.447, 14.373], [8.102, 7.244, 13.412], [1.618, 7.272, 16.5], [2.025, 4.813, 18.833], [7.389, 2.846, 14.318], [1.858, 7.472, 15.01], [8.025, 2.729, 15.705], [8.996, 5.284, 18.454], [5.45, 7.662, 18.702], [0.491, 0.503, 15.414], [2.982, 7.131, 17.238], [7.537, 7.687, 17.289], [9.374, 7.801, 15.147], [7.169, 3.604, 16.66], [0.565, 6.165, 16.781], [1.892, 0.028, 18.69]]}, "notes_on_the_results": {"known_limit": "Where our DFT code holds a lanthanide's 4f shell in the core, it uses pslibrary's PAW files with an added f projector. That projector was set by agreement with VASP, so a repeat in VASP isn't wholly independent. "}, "run_times": ["melt and quench of 2 cells with the learned potential PET-MAD, 64 runs (166 atoms): 2,978 to 6,451 s each on 4 vCPUs (AMD EPYC, Intel Xeon).", "r²SCAN relaxation in our DFT code, 128 runs (166 atoms): 169 to 1,270 s each on 16 vCPUs (AMD EPYC, Intel Xeon).", "HSE06 single point in our DFT code, 3 runs (166 atoms): 434 to 578 s each on 16 vCPUs (AMD EPYC)."]}